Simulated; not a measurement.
{"formula": "C14H15FN2O2S", "space_group": "P-1", "property": "band gap", "method": {"name": "HSE06, without phonons or spin–orbit coupling, but for the values that name the coupling", "program": "dft", "known_error": ""}, "notes": ["HSE06's band edges were sought on its k-mesh, at points where the ground state's bands lie at or near their edges, and where its own levels pointed to a narrower gap. So a place that symmetry doesn't fix is usually taken from those bands, and is only rough.", "Coordinates of k are in the reciprocal axes of the conventional cell."], "structure": {"cell": {"a": 7.214, "b": 9.26, "c": 11.159, "alpha": 69.22, "beta": 87.68, "gamma": 69.77}, "sites": [["C", "2i", 0.0163, 0.371, 0.1618], ["C", "2i", 0.0227, 0.7378, 0.3606], ["C", "2i", 0.128, 0.469, 0.1776], ["C", "2i", 0.1401, 0.2109, 0.1478], ["C", "2i", 0.1401, 0.6638, 0.2686], ["C", "2i", 0.175, 0.8146, 0.9003], ["C", "2i", 0.1825, 0.5907, 0.8339], ["C", "2i", 0.1829, 0.0876, 0.394], ["C", "2i", 0.2397, 0.0747, 0.2763], ["C", "2i", 0.275, 0.9612, 0.5096], ["C", "2i", 0.3288, 0.4435, 0.8143], ["C", "2i", 0.3907, 0.9315, 0.2755], ["C", "2i", 0.4247, 0.8229, 0.5044], ["C", "2i", 0.4848, 0.8044, 0.3898], ["H", "2i", 0.0198, 0.6411, 0.4514], ["H", "2i", 0.0874, 0.0738, 0.042], ["H", "2i", 0.0663, 0.1981, 0.3962], ["H", "2i", 0.0899, 0.8164, 0.3811], ["H", "2i", 0.1293, 0.1869, 0.6815], ["H", "2i", 0.1432, 0.758, 0.1763], ["H", "2i", 0.2343, 0.9699, 0.602], ["H", "2i", 0.2579, 0.2296, 0.0859], ["H", "2i", 0.2771, 0.3401, 0.8431], ["H", "2i", 0.2925, 0.5859, 0.3078], ["H", "2i", 0.3518, 0.4757, 0.712], ["H", "2i", 0.4181, 0.6638, 0.8496], ["H", "2i", 0.3954, 0.3061, 0.6087], ["H", "2i", 0.4353, 0.9191, 0.1847], ["H", "2i", 0.4711, 0.4072, 0.8672], ["O", "2i", 0.0408, 0.5623, 0.2467], ["O", "2i", 0.2892, 0.4621, 0.1361], ["N", "2i", 0.016, 0.1583, 0.0836], ["N", "2i", 0.2681, 0.6962, 0.8503], ["S", "2i", 0.3029, 0.9143, 0.9417], ["F", "2i", 0.4817, 0.2994, 0.3842]], "relaxed_in": "r²SCAN+rVV10", "starting_structure": "a measured one from the Crystallography Open Database"}, "values": {"band_gap_eV": 3.93, "gap_type": "indirect", "valence_top_at": "zone-boundary point k = (0.5, 0.5, 0)", "conduction_bottom_at": "Γ", "least_direct_gap_eV": 3.98, "least_direct_gap_at": "near k = (0.17, 0.27, 0.08)", "band_gap_with_spin_orbit_eV": 3.93}, "ground_state": {"method": "r²SCAN+rVV10", "program": "dft", "energy_above_hull_meV_per_atom": 204, "band_gap_eV": 3.13, "magnetic_order": "none"}, "notes_on_the_results": {"notes": ["Spin–orbit coupling doesn't change the gap in r²SCAN on this structure, and so is taken not to change HSE06's.", "The remaining notes are on the crystal's structure and ground state.", "Its volume ends 7% smaller than in the measured structure from which it began. The calculation leaves out thermal and zero-point expansion."]}, "run_times": {"this_property": ["HSE06 single point with band energies (70 atoms, 12 k-points, bands at 8 k-points): 74 s on 32 vCPUs (Intel Xeon).", "r²SCAN single point, 2 runs (70 atoms): 12 s (18 k-points) and 12 s (60 k-points) on 16 vCPUs.", "r²SCAN single point with band energies, 2 runs (70 atoms, 18 k-points): 25 s (bands at 37 k-points) and 55 s (bands at 94 k-points) on 16 vCPUs (Intel Xeon).", "r²SCAN+SOC single point with band energies (70 atoms, 18 k-points, with a search for the band edges over many further k-points): 54 s on 16 vCPUs (Intel Xeon).", "Together these used 82 vCPU-minutes.", "Of these, the runs added for a study of the band edges with spin–orbit coupling (methods run: r²SCAN, r²SCAN+SOC) used 42 vCPU-minutes.", "A calculation may also rest on runs that weren't added for it."]}}